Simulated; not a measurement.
{"formula": "Cu(AsF6)2", "space_group": "P-1", "property": "one free layer's structure and bands, and the energy to peel it off the crystal", "method": {"name": "r²SCAN+rVV10, with HSE06 for the gap that is marked so", "program": "dft", "known_error": "Layers with moments or a Hubbard U are all but untested against measurement, and in our tests of r²SCAN+rVV10 on others its exfoliation energies lay within the wide scatter of measurements for three crystals and 35% under the one measurement for a fourth, the gaps of 11 monolayers were on average a fifth narrower than tunnelling spectra give on a substrate (which itself narrows them), and the ionisation energies of three dichalcogenides were within 0.15 eV of the usual values on a substrate, so that with the narrow gaps their affinities came out 0.4 to 0.6 eV too large, while wide-gap BN's ionisation energy was 1.5 eV too small. Those tests were all without HSE06."}, "notes": ["The gap is called direct or indirect in the zone of the layer's magnetic cell.", "Here k is in the reciprocal vectors of the layer's cell.", "The layer's values leave out spin–orbit coupling.", "The free layer keeps the order of spins that it has within the crystal, and no other was tried.", "The shortest contact between the crystal's layers is F–F.", "The layer was relaxed with about 14 Å of vacuum between its images, keeping its symmetry, and wasn't tested for distortions or unstable vibrations. Its cell is converged to about 0.3% by its stress, with any steps made between relaxations in fixed cells.", "The space group and the ground state are the bulk crystal's, as are the sizes of the errors in the later notes, though their warnings about the method hold for the layer too.", "The remaining notes are on the crystal's structure and ground state.", "Without a U, the gap in r²SCAN+rVV10 of a compound with moments on an open d shell can be several times too narrow.", "r²SCAN+rVV10 can choose the wrong magnetic order, or give one to a crystal that really has none."], "caution": "Some of these results are doubtful; see the notes after them.", "structure": {"free_layer": {"layer_group_in_its_standard_setting": "p-1", "cell": {"a": 5.235, "b": 8.426, "gamma": 93.32}, "columns": ["element", "x", "y", "height_Å", "moment_within_its_sphere_μB"], "atoms": [["Cu", 0.0, 0.0, 0.0, 0.8], ["Cu", 0.5, 0.5, 0.0, -0.8], ["As", 0.4466, 0.8294, -2.107, 0.0], ["As", 0.9466, 0.3294, -2.107, 0.0], ["As", 0.0534, 0.6706, 2.107, 0.0], ["As", 0.5534, 0.1706, 2.107, 0.0], ["F", 0.4128, 0.9476, -3.443, 0.0], ["F", 0.9128, 0.4476, -3.443, 0.0], ["F", 0.0864, 0.182, -2.927, 0.0], ["F", 0.5864, 0.682, -2.927, 0.0], ["F", 0.1471, 0.7409, -2.194, 0.0], ["F", 0.6471, 0.2409, -2.194, 0.0], ["F", 0.2411, 0.4247, -1.694, 0.0], ["F", 0.7411, 0.9246, -1.694, 0.0], ["F", 0.3124, 0.9787, -1.011, 0.04], ["F", 0.8124, 0.4787, -1.011, -0.04], ["F", 0.4906, 0.7192, -0.526, -0.04], ["F", 0.9906, 0.2192, -0.526, 0.04], ["F", 0.0094, 0.7808, 0.526, 0.04], ["F", 0.5094, 0.2808, 0.526, -0.04], ["F", 0.1876, 0.5213, 1.011, -0.04], ["F", 0.6876, 0.0214, 1.011, 0.04], ["F", 0.2589, 0.0754, 1.694, 0.0], ["F", 0.7589, 0.5754, 1.694, 0.0], ["F", 0.3529, 0.7591, 2.194, 0.0], ["F", 0.8529, 0.2591, 2.194, 0.0], ["F", 0.4136, 0.318, 2.927, 0.0], ["F", 0.9136, 0.818, 2.927, 0.0], ["F", 0.0872, 0.5524, 3.443, 0.0], ["F", 0.5872, 0.0524, 3.443, 0.0]], "relaxed_in": "r²SCAN+rVV10"}, "bulk_crystal": {"cell": {"a": 4.837, "b": 5.073, "c": 8.265, "alpha": 75.58, "beta": 88.39, "gamma": 64.06}, "sites": [["Cu", "1a", 0, 0, 0], ["As", "2i", 0.2326, 0.5075, 0.7368], ["F", "2i", 0.1552, 0.2781, 0.2749], ["F", "2i", 0.1993, 0.2597, 0.936], ["F", "2i", 0.2078, 0.2653, 0.6361], ["F", "2i", 0.2708, 0.7271, 0.8732], ["F", "2i", 0.2893, 0.7388, 0.5685], ["F", "2i", 0.3711, 0.7151, 0.2111]], "relaxed_in": "r²SCAN+rVV10", "starting_structure": "a guess, made by putting other elements into another crystal's structure, and relaxing or resizing it with learned potentials"}}, "values": {"exfoliation_energy_meV_per_Å2": 15.5, "exfoliation_energy_meV_per_atom": 23, "layer_band_gap_eV": 1.37, "layer_gap_is_direct": null, "layer_least_direct_gap_eV": 1.37, "layer_least_direct_gap_at": "k = (0, 0.5)", "layer_band_gap_hse06_eV": 4.88, "layer_ionisation_energy_eV": 9.51, "layer_electron_affinity_eV": 8.14, "layer_magnetic_order": "antiferromagnetic", "layer_thickness_between_outermost_nuclei_Å": 6.89, "layer_strain_when_freed_percent": {"least": -0.6, "greatest": 0.3}, "layer_spacing_in_the_crystal_Å": 7.97, "shortest_contact_between_layers_Å": 2.86}, "ground_state": {"method": "r²SCAN+rVV10", "program": "dft", "energy_above_hull_meV_per_atom": 0, "magnetic_order": "antiferromagnetic"}, "notes_on_the_results": {"notes": ["The layer's gap comes out indirect, with its valence top at Γ and its conduction bottom at k = (0, 0.5), but by under 0.1 eV, too little for the method to settle.", "In HSE06, by the DFT code, at the same positions and without spin–orbit coupling, the layer's gap is 4.88 eV. The crystal's gap in HSE06 is 4.86 eV.", "The cell given is the layer's magnetic one, with 2 times the area of its chemical cell."]}, "run_times": {"this_property": ["r²SCAN+rVV10 single point, 8 runs (30 atoms, spin-polarised): from 15 s (60 k-points) to 21 s (15 k-points, cell with vacuum) on 16 vCPUs (AMD EPYC), summing to 2.4 min.", "r²SCAN+rVV10 relaxation in a fixed cell, 5 runs (30 atoms, 15 k-points, spin-polarised, cell with vacuum): from 25 s (4 steps) to 32 s (6 steps) on 16 vCPUs (AMD EPYC), summing to 2.4 min.", "r²SCAN+rVV10 single point with band energies, 2 runs (30 atoms, 15 k-points, spin-polarised, cell with vacuum): 43 s (bands at 43 k-points) and 71 s (bands at 57 k-points) on 16 vCPUs (AMD EPYC).", "HSE06 single point with band energies (30 atoms, 6 k-points, bands at 4 k-points, spin-polarised, cell with vacuum): 91 s on 32 vCPUs (AMD EPYC).", "HSE06 single point with band energies (30 atoms, 24 k-points, bands at 2 k-points, spin-polarised): 81 s on 16 vCPUs (AMD EPYC).", "Together these used 3.0 vCPU-hours."]}}